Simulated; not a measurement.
{"property": "core-level binding energies and their shifts (XPS)", "surface": "bare Co(0001)", "species": "What this step leaves on the surface.", "step": "Dissociative adsorption, on bare Co(0001): EtSH dissociates at a bond to H", "equation": "EtSH → SEt* + H*", "notation": "A star marks what is bound to the surface.", "molecules": ["EtSH, ethanethiol"], "structure_from": "r²SCAN+rVV10 in our DFT code relaxed it, after a search with a learned potential. In that functional the step's energy is -2.49 eV, where a negative one is downhill. That doesn't show that the step occurs, and the product may have lower forms.", "series": ["Core levels after a step on several surfaces: EtSH dissociates at a bond to H, changing the surface", "Core levels after a step on bare Co(0001): HY dissociates at a bond to H, changing the molecule HY"], "slab": "The slab was cut from the bulk crystal, with 4 atomic layers. The lowest 2 are held at the bulk's places. Here its cell has 64 Co, 2 C, S and 6 H in all, on 0.84 nm², which makes 1.19 of the added species per nm².", "definition": "A binding energy is the energy that takes one electron out of that atom's core shell, with the other electrons relaxed and the nuclei held, as in the main line of an X-ray photoelectron spectrum (XPS). It counts from the Fermi level. For a shift from a gas, the clean face's work function is added. A shift is this line less the other, so that a positive one is a higher binding energy. Its initial-state part is the change in the depth of the shell's Kohn–Sham level without a hole, and its final-state part is the rest, which is negative where the hole is better screened. Satellites, multiplets and vibrations are left out.", "method": "Plane-wave PAW DFT in VASP 6.6.1, in r²SCAN, RPBE and PBEsol, all on that one structure, with a cutoff of 450 eV, real-space projectors, Gaussian smearing of 0.15 eV, a shifted 3×3 mesh, and the Coulomb kernel cut off across the vacuum. The PAW files are Co, C, S_GW and H. Each energy is the difference of two self-consistent total energies, with and without the hole (ΔSCF). The hole is spherical and has no spin, and the rest of the core is frozen. The runs are spin-polarised, with a free moment. The electron goes to the Fermi level. Our own classical correction, for a charge and its mirror image with the calculated dipole, takes out the repulsion of the hole's periodic images. Charges are Bader's, from critic2, and count the hole's own. They're only a rough guide to a shift, since a hole makes its atom's basin swell, and the border between two atoms of one element moves easily. So a species' gain of Bader electrons overstates what the hole draws from the slab, most of all where its atom is bonded to the surface. A bond here is a distance within about 0.4 Å of the sum of two covalent radii.", "scale": "The calculation gives only differences, so each functional is made to match one measured line of each element, which no shift depends on: S 2p3/2 at 170.2 eV in H2S gas (as given by Jolly, 1980); C 1s at 290.84 eV in CH4 gas (as given by Wang and Chong, 2025); Co 2p3/2 at 778.06 eV from the Fermi level in CoTe₂ (as given by Shelke et al., 2025).", "known_errors": "Our lab check was on faces of metals, clean and with atoms or small molecules. r²SCAN missed 19 measured shifts of the substrate's own top atoms by 0.07 eV on average, or 20% of their mean size (RPBE by 0.06 eV and PBEsol by 0.06 eV), and by 0.1 at most, and had the right sign in 15 of the 15 of 0.2 eV or more. It missed 34 binding energies by 0.20 eV on average, or 0.05% (RPBE by 0.26 eV and PBEsol by 0.27 eV), and by 0.7 at most. In a change of those from one species or surface to another it missed by 0.29 eV, or 23% of the changes' mean size. That met our own marks. It had no case like this one, with such a species on this sort of substrate, so these values' errors may be larger. The scale of Co is set in a metallic crystal, and carries over to other materials less well. On such scales r²SCAN's binding energies of gases were off from measurements by -0.1 to +0.1 eV for Sn, -1.2 to -0.3 eV for Ti, -1.1 to -0.3 eV for Cr, +0.3 to +0.4 eV for Fe and +0.2 to +0.9 eV for Co (at most 0.3%), and no other element was tested. A distance between such a line and another element's has that error too, and shifts between like compounds should be surer. On the molecules by which we chose the PAW files, r²SCAN's shifts differed on average from those of all-electron PySCF, whose whole core relaxes, by 0.29 eV for S (6%; 6 molecules; 0.05 eV in the final-state part alone), 0.05 eV for C (1%; 10 molecules; 0.03 eV in the final-state part alone) and 0.04 eV for Co (5%; 2 molecules; 0.17 eV in the final-state part alone). In tests on Al, Cu or Ru, a line moved by 0.02 eV on average and 0.07 at most with the holes twice as far apart, at the same coverage (6 holes, in PBEsol); by 0.01 eV on average and 0.02 at most with a finer k-mesh (6 holes, in PBEsol); by 0.04 eV on average and 0.14 at most with a cutoff of 600 eV and exact projectors (6 holes, in r²SCAN). At the top of a tall species the holes' distance moved one by 0.11 eV. No thicker slab of a metal was tested. No shift of a surface species from a free molecule was checked against measurements, and such a one also has the error of the face's vacuum level. The lines are for this coverage, and include the field of the species in the other cells. In three PBEsol tests outside metals, a quarter of the coverage moved a line by 0.14 to 0.37 eV, or 14 to 27% of the species' change to the vacuum level. A line also depends on its structure: bonds 0.02 Å shorter moved one molecule's Hf 4f by 0.22 eV.", "substrate": {"about": "Its own lines are of a hole in a supercell of 36 atoms of the bulk crystal, at the slab's calculated lattice. The scales' crystals have lattices of their own, so even a pure metal's line can differ a little from the one that sets its scale.", "binding_energy_eV": {"Co 2p3/2": {"r²SCAN": 778.42, "RPBE": 778.29, "PBEsol": 778.35}}, "clean_face's_work_function_eV": {"r²SCAN": 5.01, "RPBE": 4.78, "PBEsol": 5.1}, "work_function_with_the_species_in_r²SCAN_eV": 3.28}, "lines": [{"line": "S 2p3/2", "atom": "S1", "which_is": "S in C2H5S, bonded to C, and to 3 Co of the surface", "atoms_like_it_with_itself": 1, "bond_lengths_ang": {"C": [1.85], "surface Co": [2.18, 2.22, 2.27]}, "height_over_the_clean_face's_outermost_heavy_atom_ang": 1.7, "binding_energy_eV": {"r²SCAN": 162.11, "RPBE": 162.21, "PBEsol": 162.28}, "shifts": [{"from": "free EtSH's S bonded to H and C", "eV": {"r²SCAN": -2.04, "RPBE": -2.17, "PBEsol": -1.83}, "initial-state_part_in_r²SCAN_eV": 1.7, "final-state_part_in_r²SCAN_eV": -3.74}], "in_r²SCAN": {"bader_charge_without_and_with_the_hole_e": [-0.48, -0.41], "species'_gain_of_bader_electrons_with_the_hole": 0.79, "correction_for_the_hole's_images_already_included_eV": 0.0}}, {"line": "C 1s", "atom": "C2", "which_is": "C in C2H5S, bonded to 2 H, C and S", "atoms_like_it_with_itself": 1, "bond_lengths_ang": {"H": [1.09, 1.09], "C": [1.51], "S": [1.85]}, "height_over_the_clean_face's_outermost_heavy_atom_ang": 3.4, "binding_energy_eV": {"r²SCAN": 284.92, "RPBE": 284.8, "PBEsol": 284.82}, "shifts": [{"from": "free EtSH's C bonded to 2 H, C and S", "eV": {"r²SCAN": -1.6, "RPBE": -1.89, "PBEsol": -1.66}, "initial-state_part_in_r²SCAN_eV": 1.31, "final-state_part_in_r²SCAN_eV": -2.91}], "in_r²SCAN": {"bader_charge_without_and_with_the_hole_e": [-0.02, -1.03], "species'_gain_of_bader_electrons_with_the_hole": 0.69, "correction_for_the_hole's_images_already_included_eV": -0.02}}, {"line": "C 1s", "atom": "C3", "which_is": "C in C2H5S, bonded to 3 H and C", "atoms_like_it_with_itself": 1, "bond_lengths_ang": {"H": [1.09, 1.09, 1.09], "C": [1.51]}, "height_over_the_clean_face's_outermost_heavy_atom_ang": 3.5, "doubt": "With a hole in every cell the work function is under 2 eV, so the species probably draws too many electrons. In one such test, putting the holes twice as far apart cut those by 30%, and the line by 0.11 eV.", "binding_energy_eV": {"r²SCAN": 284.93, "RPBE": 284.85, "PBEsol": 284.76}, "shifts": [{"from": "free EtSH's C bonded to 3 H and C", "eV": {"r²SCAN": -0.96, "RPBE": -1.22, "PBEsol": -1.05}, "initial-state_part_in_r²SCAN_eV": 1.15, "final-state_part_in_r²SCAN_eV": -2.11}], "in_r²SCAN": {"bader_charge_without_and_with_the_hole_e": [-0.03, -1.11], "species'_gain_of_bader_electrons_with_the_hole": 0.49, "correction_for_the_hole's_images_already_included_eV": -0.07}}, {"line": "Co 2p3/2", "atom": "Co4", "which_is": "surface Co bonded to H and 9 Co, and to S of the species", "atoms_like_it_with_itself": 1, "bond_lengths_ang": {"H": [1.73], "Co": "2.44 to 2.55", "species S": [2.27]}, "height_over_the_clean_face's_outermost_heavy_atom_ang": 0.1, "doubt": "The atom has a moment, so its measured line is split by the hole's spin, and this is only about the mean of those parts.", "binding_energy_eV": {"r²SCAN": 778.31, "RPBE": 778.19, "PBEsol": 778.24}, "shifts": [{"from": "the substrate's own line", "eV": {"r²SCAN": -0.11, "RPBE": -0.1, "PBEsol": -0.11}, "initial-state_part_in_r²SCAN_eV": -0.17, "final-state_part_in_r²SCAN_eV": 0.06}], "in_r²SCAN": {"bader_charge_without_and_with_the_hole_e": [0.16, 0.04], "moment_without_and_with_the_hole_muB": [1.68, 0.42], "correction_for_the_hole's_images_already_included_eV": -0.02}}, {"line": "Co 2p3/2", "atom": "Co5", "which_is": "surface Co bonded to H and 9 Co", "atoms_like_it_with_itself": 2, "bond_lengths_ang": {"H": [1.74], "Co": "2.41 to 2.48"}, "height_over_the_clean_face's_outermost_heavy_atom_ang": 0.0, "doubt": "The atom has a moment, so its measured line is split by the hole's spin, and this is only about the mean of those parts.", "binding_energy_eV": {"r²SCAN": 778.36, "RPBE": 778.19, "PBEsol": 778.23}, "shifts": [{"from": "the substrate's own line", "eV": {"r²SCAN": -0.06, "RPBE": -0.1, "PBEsol": -0.12}, "initial-state_part_in_r²SCAN_eV": -0.09, "final-state_part_in_r²SCAN_eV": 0.03}], "in_r²SCAN": {"bader_charge_without_and_with_the_hole_e": [0.05, -0.06], "moment_without_and_with_the_hole_muB": [1.79, 0.48], "correction_for_the_hole's_images_already_included_eV": -0.02}}, {"line": "Co 2p3/2", "atom": "Co6", "which_is": "surface Co bonded to 9 Co, and to S of the species", "atoms_like_it_with_itself": 2, "bond_lengths_ang": {"Co": "2.40 to 2.62", "species S": [2.22]}, "height_over_the_clean_face's_outermost_heavy_atom_ang": 0.1, "doubt": "The atom has a moment, so its measured line is split by the hole's spin, and this is only about the mean of those parts.", "binding_energy_eV": {"r²SCAN": 778.31, "RPBE": 778.14, "PBEsol": 778.18}, "shifts": [{"from": "the substrate's own line", "eV": {"r²SCAN": -0.11, "RPBE": -0.16, "PBEsol": -0.17}, "initial-state_part_in_r²SCAN_eV": -0.17, "final-state_part_in_r²SCAN_eV": 0.06}], "in_r²SCAN": {"bader_charge_without_and_with_the_hole_e": [0.08, -0.03], "moment_without_and_with_the_hole_muB": [1.77, 0.49], "correction_for_the_hole's_images_already_included_eV": -0.01}}], "agreement_of_the_functionals": {"shifts_whose_sign_they_agree_on": 5, "shifts_whose_sign_they_disagree_on": 0, "other_shifts_within_0.1_eV_of_zero_in_one_or_more": 1, "their_mean_span": "0.17 eV, or 21% of the shifts' mean size"}, "clean_face's_top_atoms'_binding_energies_in_r²SCAN_eV": ["Co bonded to 9 Co, 0.0 Å deep: 778.28", "Co bonded to 12 Co, 1.9 Å deep: 778.47"], "structure": {"about": "In Å, with z along the outward normal. The atoms with lines are numbered, and the rest of the species and the slab's nearest atoms follow.", "cell_ang": [[9.853, 0.0, 0.0], [-4.927, 8.533, 0.0], [0.0, 0.0, 21.0]], "atoms": ["S1 0.00 0.00 0.00", "C2 0.83 -0.15 1.65", "C3 2.00 0.80 1.77", "Co4 1.36 -0.84 -1.61", "Co5 -6.05 -0.82 -1.72", "Co6 -1.18 -0.89 -1.66", "H 2.76 0.58 1.02", "H 1.68 1.84 1.63", "H 2.45 0.70 2.76", "H 1.13 -1.20 1.72", "H 0.05 0.05 2.38", "H 2.62 -1.57 -0.69", "Co 0.13 1.39 -1.68", "Co -2.37 -2.97 -1.75", "Co -6.06 -2.24 -3.66", "Co -7.30 -0.11 -3.65", "Co -4.83 -0.11 -3.67", "Co -1.13 -2.24 -3.67", "Co -3.61 -0.83 -1.75", "Co 0.10 -0.11 -3.60", "Co -2.35 -0.12 -3.66", "Co 2.57 -2.96 -1.72", "Co -4.82 1.30 -1.74", "Co 0.10 -2.98 -1.75", "Co 1.33 -2.23 -3.65", "Co -4.82 -2.96 -1.74", "Co -7.27 1.33 -1.75", "Co -2.37 1.31 -1.74", "Co -3.59 -2.25 -3.67", "Co -6.06 2.02 -3.66", "Co -8.52 2.02 -3.67", "Co -1.13 2.02 -3.66"]}, "run_times": ["the ground state of a slab in VASP, in PBEsol and then RPBE and then r²SCAN (73 atoms): 7,946 s on 16 vCPUs (AMD EPYC).", "a core hole of a slab in VASP, in PBEsol and then RPBE and then r²SCAN, 6 runs (73 atoms): 4,560 to 8,380 s each on 16 vCPUs (AMD EPYC, Intel Xeon)."]}